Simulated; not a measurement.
{"formula": "Tl2HgCl3F", "space_group": "Immm", "property": "band gap", "method": {"name": "HSE06, without phonons or spin–orbit coupling, but for the values that name the coupling", "program": "dft", "known_error": "In our tests on 150 semiconductors to which it gave 1 to 4 eV, HSE06 missed the measured gap by 0.3 eV on average, and was up to about 1 eV too narrow in ionic ones."}, "notes": ["The change that spin–orbit coupling makes to the gap is from HSE06 made self-consistent with it.", "In our tests on five halides of Tl or Pb, HSE06's gap with the coupling was 0.4 to 1.0 eV narrower than the measured one.", "Coordinates of k are in the reciprocal axes of the conventional cell."], "structure": {"cell": {"a": 4.497, "b": 5.177, "c": 16.115}, "sites": [["Tl", "4i", 0, 0, 0.3568], ["Hg", "2a", 0, 0, 0], ["Cl", "2d", 0.5, 0, 0.5], ["Cl", "4i", 0, 0, 0.1652], ["F", "2b", 0, 0.5, 0.5]], "relaxed_in": "r²SCAN+rVV10", "starting_structure": "a calculated one from the Alexandria database"}, "values": {"band_gap_eV": 2.6, "gap_type": "indirect", "valence_top_at": "zone-boundary point k = (0, 0.5, 0.5)", "conduction_bottom_at": "zone-boundary point k = (0, 0, 1)", "least_direct_gap_eV": 3.39, "least_direct_gap_at": "zone-boundary point k = (0, 0, 1)", "band_gap_with_spin_orbit_eV": 2.55, "least_direct_gap_with_spin_orbit_eV": 3.36}, "ground_state": {"method": "r²SCAN+rVV10", "program": "dft", "energy_above_hull_meV_per_atom": 57, "band_gap_eV": 1.88, "band_gap_with_spin_orbit_eV": 1.78, "magnetic_order": "none"}, "run_times": {"this_property": ["HSE06 single point with band energies, 2 runs (7 atoms, bands at 3 k-points): 12 s (25 k-points) and 14 s (64 k-points) on 16 vCPUs.", "HSE06+SOC single point with band energies (7 atoms, 25 k-points, bands at 3 k-points): 51 s on 16 vCPUs (Intel Xeon).", "Together these used 21 vCPU-minutes."]}}